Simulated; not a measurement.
{"formula": "NiIn2Se4", "space_group": "P1", "property": "band gap", "method": {"name": "HSE06, without phonons or spin–orbit coupling", "program": "dft", "known_error": "In our tests on 44 magnetic insulators of 3d metals, HSE06 missed the measured gap, mostly an edge of absorption, by 0.7 eV on average, and was usually too wide."}, "notes": ["Whether the gap is direct is judged in the zone of the magnetic cell, which is twice as large as the crystal's primitive cell and folds its bands.", "HSE06 can open a false gap in a magnetic chalcogenide, pnictide or intermetallic compound of V, Cr, Fe, Co or Ni that is really a metal, or make a real gap far too wide: in one of our tests three times the measured one.", "HSE06 with spin–orbit coupling isn't set up here for magnets.", "Spin–orbit coupling, which is left out, may change this gap.", "The remaining notes are on the crystal's structure and ground state.", "r²SCAN+rVV10 can choose the wrong magnetic order, or give one to a crystal that really has none."], "structure": {"cell": {"a": 5.506, "b": 5.706, "c": 6.931, "alpha": 67.49, "beta": 66.91, "gamma": 89.94}, "sites": [["Ni", "1a", 0, 0, 0], ["In", "1a", 0.4731, 0.492, 0.0034], ["In", "1a", 0.7101, 0.2314, 0.5074], ["Se", "1a", 0.0836, 0.6388, 0.271], ["Se", "1a", 0.302, 0.3971, 0.7334], ["Se", "1a", 0.5859, 0.0695, 0.2492], ["Se", "1a", 0.8863, 0.8656, 0.7539]], "relaxed_in": "r²SCAN+rVV10", "starting_structure": "a calculated one from the Open Quantum Materials Database"}, "values": {"band_gap_eV": 1.69, "gap_type": "indirect", "least_direct_gap_eV": 1.82, "band_gap_with_spin_orbit_eV": null}, "ground_state": {"method": "r²SCAN+rVV10", "program": "dft", "energy_above_hull_meV_per_atom": 51, "band_gap_eV": 0.47, "magnetic_order": "antiferromagnetic"}, "notes_on_the_results": {"notes": ["The remaining notes are on the crystal's structure and ground state.", "The crystal's relaxation began in space group I-4 with 7 atoms in the primitive cell, and didn't keep that symmetry."]}, "run_times": {"this_property": ["HSE06 single point with band energies (14 atoms, 24 k-points, bands at 7 k-points, spin-polarised): 1.8 min on 16 vCPUs (AMD EPYC)."]}}